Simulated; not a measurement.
{"formula": "CrMnGaN", "space_group": "P-3m1", "property": "magnetic ground state among collinear orders", "method": {"name": "r²SCAN", "program": "dft", "known_error": "On metals of V to Ni other than oxides and halides in our tests, it told rightly whether a magnet has a net moment or is an antiferromagnet in 82 of 96, made strong magnets' net moments 14% too large on average, and gave moments to 13 of 22 that have no magnetic order. Its competing phases and elements may have used any of our builds. Put on one zero, their energies agreed within 0.13 meV per atom in nine of ten, but about one magnetic run in fifty ended in another state."}, "notes": ["The moments are spins alone, and a site's is that within a sphere whose radius is about 0.4 of its atom's shortest bond.", "Plain r²SCAN's moments in the antiferromagnetic metals that we tested were about right where the measured ones are large, but 1 to 2 μB too high where those are about 2 μB or less. Plain r²SCAN also gives moments, small or large, to many metals that have no magnetic order."], "caution": "Some of these results are doubtful; see the notes after them.", "values": {"magnetic_order": "antiferromagnetic", "kind_of_order_is_decided_in_this_method": true, "net_moment_μB_per_formula_unit": 0.0, "site_moments_μB": {"Cr": [2.23, -2.23], "Mn": [2.92, -2.92], "Ga": [0.05, -0.05]}, "list_of_orders": [{"order": "the ground state's order (spins opposed in 1/3 of the Cr–Cr pairs at 2.80 Å, 2/3 of the Mn–Mn pairs at 2.83 Å, all of the Cr–Cr pairs at 4.03 Å, none of the Mn–Mn pairs at 4.05 Å and none of the Cr–Mn pairs at 4.11 Å)", "energy_meV_per_magnetic_atom": -145}, {"order": "spins opposed in 2/3 of the Cr–Cr pairs at 2.80 Å, 2/3 of the Mn–Mn pairs at 2.83 Å, none of the Cr–Cr pairs at 4.03 Å, none of the Mn–Mn pairs at 4.05 Å and none of the Cr–Mn pairs at 4.11 Å", "energy_meV_per_magnetic_atom": -145}, {"order": "spins opposed in 2/3 of the Cr–Cr pairs at 2.80 Å, 1/3 of the Mn–Mn pairs at 2.83 Å, none of the Cr–Cr pairs at 4.03 Å, all of the Mn–Mn pairs at 4.05 Å and none of the Cr–Mn pairs at 4.11 Å", "energy_meV_per_magnetic_atom": -125}, {"order": "spins opposed in 1/3 of the Cr–Cr pairs at 2.80 Å, 1/3 of the Mn–Mn pairs at 2.83 Å, all of the Cr–Cr pairs at 4.03 Å, all of the Mn–Mn pairs at 4.05 Å and none of the Cr–Mn pairs at 4.11 Å", "energy_meV_per_magnetic_atom": -125}, {"order": "Cr opposed to Mn (spins opposed in none of the Cr–Cr pairs at 2.80 Å, none of the Mn–Mn pairs at 2.83 Å, none of the Cr–Cr pairs at 4.03 Å, none of the Mn–Mn pairs at 4.05 Å and all of the Cr–Mn pairs at 4.11 Å)", "energy_meV_per_magnetic_atom": -17.8}, {"order": "parallel spins", "energy_meV_per_magnetic_atom": 0}]}, "structure": {"cell": {"a": 2.898, "c": 12.883}, "sites": [["Cr", "2d", "1/3", "2/3", 0.0897], ["Mn", "2d", "1/3", "2/3", 0.4109], ["Ga", "2d", "1/3", "2/3", 0.7494], ["N", "1a", 0, 0, 0], ["N", "1b", 0, 0, 0.5]], "relaxed_in": "r²SCAN", "starting_structure": "a calculated one from the Open Quantum Materials Database"}, "ground_state": {"method": "r²SCAN", "program": "dft", "energy_above_hull_meV_per_atom": 121}, "notes_on_the_results": {"notes": ["By their coarse meshes of k-points, the list's energies can be several meV off.", "Spins are opposed in 2/3 of the Mn–Mn pairs at 2.84 Å and in 1/3 of the Cr–Cr pairs at 2.85 Å. The pairs that N bridges at over 140° are Mn–N–Mn at 4.06 Å (180°), all parallel; and Cr–N–Cr at 4.07 Å (180°), all opposed.", "This is the lowest state found from 19 collinear starts. The list's distances and energies, per Cr or Mn atom, are from rougher runs with fewer k-points, on the structure relaxed from parallel spins. With the two compared states relaxed and with the full k-points, this state lies 172 meV per Cr or Mn atom below parallel spins. The list leaves out further states, from −119 up.", "In its magnetic order, a distortion strains the crystal by up to 2.6% and shifts atoms by up to 0.04 Å, which is averaged out in the structure that is given. Before that averaging, Mn has 3 N (1 at 1.96 and 2 at 2.06 Å)."]}}